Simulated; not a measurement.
{"formula": "BaZr3O4F6", "space_group": "Fm-3m", "property": "electronic permittivity and Born charges", "method": {"name": "HSE06 perturbation theory, with the ions held, on the structure from r²SCAN", "program": "dft", "known_error": "In our tests of HSE06 on 19 crystals without moments, the electronic permittivity was typically 2% from the measured one, and at worst 35% too low."}, "notes": ["The indices and the reflectance, at normal incidence, hold well below the gap and above the vibrations, and the polarisability is by Clausius and Mossotti's relation.", "Tensors have x along a and y in the plane of a and b, and a Born tensor is that of the atom at its site's listed position, with a row for each direction of the field.", "The structure's stability wasn't tested in HSE06.", "The remaining notes are on the crystal's structure and ground state.", "The gap in r²SCAN is typically 20 to 30% too narrow, by our tests."], "values": {"electronic_permittivity": 3.37, "refractive_index": 1.84, "principal_refractive_indices": [1.835, 1.835, 1.835], "birefringence": 0.0, "reflectance_below_the_gap": 0.087, "electronic_polarisability_Å3_per_formula_unit": 17.7, "electronic_permittivity_tensor": [[3.37, 0, 0], [0, 3.37, 0], [0, 0, 3.37]], "born_charges_e": [{"site": "Ba", "mean": 2.87}, {"site": "Zr", "mean": 4.92, "tensor": [[5.27, 0, 0], [0, 4.74, 0], [0, 0, 4.74]]}, {"site": "O", "mean": -2.16, "tensor": [[-2.16, 0.07, 0.07], [0.07, -2.16, 0.07], [0.07, 0.07, -2.16]]}, {"site": "F", "mean": -1.49, "tensor": [[-0.94, 0, 0], [0, -1.77, 0.98], [0, 0.98, -1.77]]}]}, "structure": {"cell": {"a": 11.033}, "sites": [["Ba", "8c", 0.25, 0.25, 0.25], ["Zr", "24e", 0.2791, 0, 0], ["O", "32f", 0.3864, 0.3864, 0.3864], ["F", "48h", 0, 0.1645, 0.1645]], "relaxed_in": "r²SCAN", "starting_structure": "a guess, made by putting other elements into another crystal's structure, and relaxing or resizing it with learned potentials"}, "ground_state": {"method": "r²SCAN", "program": "dft", "energy_above_hull_meV_per_atom": 0, "magnetic_order": "none"}, "run_times": {"this_property": ["HSE06 single point (28 atoms, 2×2×2 k-mesh): 17 s on 16 vCPUs (Intel Xeon).", "HSE06 DFPT permittivity and Born charges with their ground state (28 atoms, 2×2×2 k-mesh, further k-points of its own for the field's response): 54 s on 16 vCPUs (Intel Xeon).", "Together these used 19 vCPU-minutes."]}}